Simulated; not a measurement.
{"formula": "RbIrTeO6", "space_group": "P312", "property": "magnetic ordering temperature, exchange couplings and magnons", "method": {"name": "r²SCAN fit to collinear orders' energies, with a classical Monte Carlo", "program": "The DFT code and UppASD 6.0.2", "known_error": "On insulators in our tests, it came within a quarter of the measured ordering temperature for 8 of 17, and was mostly too high."}, "notes": ["These values belong to the calculated collinear order, which may well not be the real one, and another order would have others.", "The couplings are from the energies of collinear orders, with the relaxed crystal held. 16 runs were made, in cells of up to 36 atoms. The k-meshes have 36 to 75 points.", "The magnons are from linear spin-wave theory without anisotropy.", "The Curie–Weiss temperature is much rougher than an ordering temperature, and can have the wrong sign where couplings compete.", "A coupling's neighbours are the number of such pairs that an atom of its first site has, on average.", "With the same couplings, quantum spins S would have mean-field and Curie–Weiss temperatures (S + 1)/S times as large as these classical ones.", "The values leave out spin–orbit coupling.", "The remaining notes are on the crystal's structure and ground state.", "The ground state's two gaps alone don't show whether spin–orbit coupling has inverted the bands.", "With spin–orbit coupling a gap in r²SCAN is usually too narrow, unless the bands are inverted, so it needn't be nearer the real one than the gap without.", "The magnetic orders were compared without spin–orbit coupling, which is strong on Ir, and can change which is lowest.", "r²SCAN can choose the wrong magnetic order, or give one to a crystal that really has none."], "caution": "Some of these results are doubtful; see the notes after them.", "values": {"neel_temperature_K": 25, "mean_field_temperature_K": 41, "curie_weiss_temperature_K": 38, "model_keeps_the_order": true, "magnon_bandwidth_meV": 16, "fastest_magnon_speed_km_per_s": 1.1, "slowest_magnon_speed_km_per_s": 0.4, "mean_spins_with_what_they_induce_μB": {"Ir": 2.0}, "chief_couplings": [{"pair": "Ir–Ir", "distance_Å": 5.23, "neighbours": 6, "spins": "parallel", "J_meV": 1.78}, {"pair": "Ir–Ir", "distance_Å": 8.23, "neighbours": 6, "spins": "opposed", "J_meV": -0.07}, {"pair": "Ir–Ir", "distance_Å": 9.07, "neighbours": 6, "spins": "parallel", "J_meV": -0.08}]}, "structure": {"cell": {"a": 5.235, "c": 6.347}, "sites": [["Rb", "1a", 0, 0, 0], ["Ir", "1d", "1/3", "2/3", 0.5], ["Te", "1f", "2/3", "1/3", 0.5], ["O", "6l", -0.0015, 0.3856, 0.6727]], "relaxed_in": "r²SCAN", "starting_structure": "a calculated one from the Alexandria database"}, "ground_state": {"method": "r²SCAN", "program": "dft", "energy_above_hull_meV_per_atom": 19, "magnetic_order": "antiferromagnetic", "kind_of_order_is_decided_in_this_method": false}, "notes_on_the_results": {"notes": ["They are fitted to E = −Σ J e·e over pairs of unit vectors, so a positive J favours parallel spins. There are 5 couplings, out to 9.1 Å, which take in those of longer bonds. Of the couplings, 2 are too small to tell from none, and taken as none. The fit misses the energies by 0.08 meV per spin, where those energies span 7.3 meV per spin. So large a misfit could hide weak couplings that matter, so the results are rough.", "All of one atom's couplings add up to: Ir +10.6 meV. In such a sum each counts as positive where it favours this order. In the model, parallel spins lie 0.42 meV per spin above this order, with the structure held.", "In the model this order is stable against every small turn, so no spiral, canting or other order lies lower.", "The remaining notes are on the crystal's structure and ground state.", "The magnetic order is undecided, since the lowest states are too close to rank with confidence.", "Without a U, the gap in r²SCAN of a compound with moments on an open d shell can be several times too narrow.", "By the formula's charges, its Ir has four 5d electrons, and in an octahedron spin–orbit coupling usually leaves such an ion with no moment (J = 0). So the real crystal may well have no moments on Ir, and no order of them. In our tests K₂OsBr₆ and Ba₂YIrO₆ kept their moments even with the coupling, though both are really non-magnetic (Warzanowski et al., doi:10.1103/PhysRevB.108.125120, 2023; and Hammerath et al., arXiv:1707.06027, 2017)."]}, "run_times": {"this_property": ["r²SCAN single point, 2 runs (18 atoms, 75 k-points, spin-polarised): 26 to 32 s each on 4 vCPUs (Intel Xeon).", "r²SCAN single point, 14 runs (spin-polarised): from 15 s (18 atoms, 72 k-points) to 55 s (36 atoms, 45 k-points) on 16 vCPUs (Intel Xeon), summing to 8.2 min.", "UppASD, classical Heisenberg Monte Carlo temperature scan with the model's ground state and spin waves (2 spins and 18 couplings per cell, supercells of some thousands of spins): 28 s on 16 vCPUs (AMD EPYC).", "Together these used 2.4 vCPU-hours."]}}